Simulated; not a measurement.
{"formula": "MgNb3Fe8", "space_group": "R3m", "property": "magnetic ground state among collinear orders", "method": {"name": "r²SCAN", "program": "dft", "known_error": "On metals of V to Ni other than oxides and halides in our tests, it told rightly whether a magnet has a net moment or is an antiferromagnet in 82 of 96, made strong magnets' net moments 14% too large on average, and gave moments to 13 of 22 that have no magnetic order. Its competing phases and elements may have used any of our builds. Put on one zero, their energies agreed within 0.13 meV per atom in nine of ten, but about one magnetic run in fifty ended in another state."}, "notes": ["The moments are spins alone, and a site's is that within a sphere whose radius is about 0.4 of its atom's shortest bond.", "A label such as Nb1 counts that element's sites, in the structure's order.", "The polarisation is averaged over about 0.1 eV.", "Moments that are too large can reverse the polarisation's sign, as they do in iron.", "r²SCAN puts the magnetic metals Cr, Fe and Co too low in energy beside many of their compounds, so one that has been made can seem unstable, most of all where that element is among its competing phases.", "In our tests r²SCAN made most magnetic metals' net moments too large, a few by over half. A weak moment can be several times too large, and even a large one may not be real."], "caution": "Some of these results are doubtful; see the notes after them.", "structure": {"cell": {"a": 4.865, "c": 23.888}, "sites": [["Mg", "3a", 0, 0, 0], ["Nb", "3a", 0, 0, 0.1243], ["Nb", "3a", 0, 0, 0.5], ["Nb", "3a", 0, 0, 0.626], ["Fe", "3a", 0, 0, 0.313], ["Fe", "3a", 0, 0, 0.8129], ["Fe", "9b", 0.1658, 0.8342, 0.3962], ["Fe", "9b", 0.1668, 0.8332, 0.896]], "relaxed_in": "r²SCAN", "starting_structure": "a calculated one from the Alexandria database"}, "values": {"magnetic_order": "ferrimagnetic", "kind_of_order_is_decided_in_this_method": true, "net_moment_μB_per_formula_unit": 15.77, "magnetisation_T": 1.13, "site_moments_μB": {"Mg": -0.13, "Nb1": -0.55, "Nb2": -0.34, "Nb3": -0.98, "Fe1": 2.31, "Fe2": 2.53, "Fe3": 2.43, "Fe4": 2.45}, "spin_polarisation_at_fermi_level_percent": 19, "list_of_orders": [{"order": "the ground state's order (spins opposed in none of the Fe1–Fe3 pairs at 2.43 Å, none of the Fe2–Fe4 pairs at 2.43 Å, none of the Fe2–Fe3 pairs at 2.44 Å, none of the Fe1–Fe4 pairs at 2.44 Å and all of the Fe3–Nb3 pairs at 2.85 Å)", "energy_meV_per_magnetic_atom": 0}, {"order": "spins opposed in none of the Fe1–Fe3 pairs at 2.43 Å, all of the Fe2–Fe4 pairs at 2.43 Å, none of the Fe2–Fe3 pairs at 2.44 Å, none of the Fe1–Fe4 pairs at 2.44 Å and all of the Fe3–Nb3 pairs at 2.85 Å", "energy_meV_per_magnetic_atom": 22}, {"order": "spins opposed in none of the Fe1–Fe3 pairs at 2.43 Å, none of the Fe2–Fe4 pairs at 2.43 Å, all of the Fe2–Fe3 pairs at 2.44 Å, none of the Fe1–Fe4 pairs at 2.44 Å and all of the Fe3–Nb3 pairs at 2.85 Å", "energy_meV_per_magnetic_atom": 31}]}, "ground_state": {"method": "r²SCAN", "program": "dft", "energy_above_hull_meV_per_atom": 23}, "notes_on_the_results": {"notes": ["By their coarse meshes of k-points, the list's energies can be several meV off.", "This is the lowest state found from 75 collinear starts. The list's distances and energies, per Fe, are from rougher runs with fewer k-points, on the structure relaxed from parallel spins. Some spins of a parallel start turned over by themselves, so there is no relaxed parallel state to compare with. The list leaves out further states, from +33 up."]}}